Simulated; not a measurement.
{"material": "amorphous Ge₁₂Se₅₄S₃₄", "family": "selector and phase-change alloys", "design": {"base": "Se", "second": "S", "second_percent": 34, "third": "Ge", "third_percent": 12, "fourth": null, "fourth_percent": 0}, "nominal_atomic_percent": {"Ge": 12.0, "S": 34.0, "Se": 54.0}, "method": "One cell of this glass, which learned potentials quenched from the melt and DFT then relaxed. One cell's values scatter about the glass's. The melts were cooled under a load, which was chosen to bring six trial glasses near their measured densities. So fast a quench leaves more disorder than a real glass has, and the composition may really crystallise or unmix. VASP then calculated the cells in r²SCAN+rVV10 at one k-point, without spin. A cell counts as relaxed if no force is over 0.15 eV/Å. A learned potential proposes how the ions follow a strain or a field, and directions in which it slides are pinned. That can leave one cell's modulus a fifth too high. The moduli are Voigt's averages, an upper bound. Neighbours are counted within 0.4 Å of the sum of their covalent radii but not across four-membered rings, and their means are over the atoms. The mean bond length averages each kind of bond's median. The formation energy is from the elements' crystals and molecules, whose runs had their own cutoff and k-meshes, with no correction. The electrons' responses are plain r²SCAN's. The spectrum is of independent electrons on a finer mesh, with the empty bands raised by HSE06's shift. Tauc's line is fitted where α is 100,000 to 400,000 per cm. The index is at 1550 nm, from that spectrum alone. The index leaves out the defects' absorption, below the Tauc gap or under 0.25 eV in r²SCAN. A nearly gapless cell's index can be a fifth from the others'.", "check_against_measurements": {"summary": "Against measurements on chalcogenide films and glasses, this method's mean error, and its root-mean-square error in a change, were: density 3% low and 4% (32 cases, and 1 with no value); Young's modulus 14% low and 20% (32 cases); index 7% high and 11% (18 cases); dielectric constant κ 4% high and 24% (8 cases, and 2 with no value); Tauc gap 22% low and 29% (27 cases). Over amorphous materials of all sorts, they were 1% high and 2% for 50 bond lengths, and 1% high and 13% for 53 coordination numbers. Between like materials the Tauc gap did no better than predicting no change. There were too few cases to judge dielectric constant κ. No formation energy or thermal conductivity was compared.", "properties": {"density": {"bar": "met", "least_change_taken_as_resolved": "10%"}, "Young's modulus": {"bar": "missed, with an error in a change of 20%, against a bar of 13% and 44% for predicting no change", "least_change_taken_as_resolved": "22%"}, "refractive index": {"bar": "missed, with an error in a change of 11%, against a bar of 3.5% and 22% for predicting no change", "least_change_taken_as_resolved": "13%"}, "mean bond length": {"bar": "missed, with an error in a change of 2.7% among films, against a bar of 2% and 22% for predicting no change", "least_change_taken_as_resolved": "4%"}, "mean coordination number": {"bar": "missed, with an error in a change of 13% (15% among films), against a bar of 10% and 69% for predicting no change", "least_change_taken_as_resolved": "17%"}}, "failed": {"Tauc gap, between like materials": "an error in a change of 29%, against a bar of 9% and 24% for predicting no change"}}, "atoms_in_the_cell": {"Ge": 12, "S": 34, "Se": 54}, "density_g_per_cm3": 3.514, "youngs_modulus_gpa": 10.771, "mean_coordination": 2.24, "mean_bond_length_angstrom": 2.279, "formation_energy_ev_per_atom": -0.036, "bulk_modulus_gpa": 9.129, "shear_modulus_gpa": 4.132, "failures": [], "structure_from_the_learned_potential": {"cubic_cell_side_angstrom": 14.435, "positions_angstrom": {"Ge": [[11.483, 6.805, 7.754], [3.493, 13.143, 9.816], [8.519, 3.249, 11.249], [9.872, 3.702, 8.251], [10.339, 9.006, 10.081], [6.216, 5.538, 4.783], [9.537, 9.251, 1.515], [6.463, 3.523, 13.415], [9.108, 12.551, 1.951], [9.779, 8.995, 12.975], [0.217, 7.557, 7.031], [6.802, 0.133, 0.483]], "S": [[3.866, 10.248, 2.192], [8.664, 3.984, 13.348], [7.772, 6.701, 3.631], [0.009, 3.719, 12.028], [5.165, 8.686, 2.362], [8.476, 0.269, 13.492], [6.299, 3.435, 3.996], [9.604, 7.879, 8.327], [8.506, 7.922, 0.02], [6.46, 3.741, 7.672], [6.798, 11.012, 6.008], [0.141, 12.496, 3.938], [2.251, 0.462, 10.457], [3.542, 8.572, 13.382], [11.128, 7.729, 11.76], [8.294, 3.453, 3.51], [5.002, 12.957, 4.159], [9.005, 4.938, 9.891], [4.182, 6.456, 4.636], [11.389, 2.468, 9.349], [13.823, 10.63, 3.914], [7.791, 14.238, 2.475], [5.92, 9.141, 8.852], [12.6, 8.177, 6.423], [11.936, 10.279, 9.254], [3.063, 2.274, 8.024], [5.526, 13.262, 10.872], [7.995, 10.626, 2.312], [13.892, 3.8, 3.093], [0.215, 7.376, 9.261], [1.436, 4.377, 13.326], [4.108, 6.934, 2.636], [6.795, 13.049, 9.277], [6.87, 5.584, 6.946]], "Se": [[13.561, 13.071, 0.54], [5.774, 2.243, 0.85], [0.914, 5.533, 5.992], [11.662, 3.429, 3.262], [1.733, 2.766, 0.379], [8.803, 11.697, 6.653], [12.141, 6.949, 1.253], [9.954, 1.41, 10.646], [10.932, 12.492, 3.508], [3.444, 2.727, 5.953], [6.441, 8.95, 6.665], [3.631, 11.229, 4.19], [13.424, 0.445, 6.89], [8.174, 2.392, 7.193], [12.98, 5.95, 9.453], [12.509, 3.712, 13.122], [4.705, 5.98, 9.967], [1.022, 9.14, 4.224], [3.928, 0.217, 3.224], [11.43, 1.185, 3.906], [1.663, 9.334, 6.491], [6.271, 2.51, 11.277], [3.947, 13.179, 7.49], [10.781, 4.961, 6.486], [5.202, 5.523, 13.641], [2.291, 1.067, 4.655], [0.985, 13.007, 1.912], [14.255, 2.663, 6.682], [5.93, 14.415, 7.77], [8.322, 5.163, 2.12], [4.989, 13.057, 0.075], [9.581, 12.766, 14.009], [6.071, 11.02, 13.847], [1.575, 14.304, 12.472], [4.692, 10.188, 12.21], [14.293, 7.897, 1.223], [6.176, 6.433, 11.725], [1.038, 3.168, 8.561], [0.067, 9.485, 13.928], [12.614, 0.767, 1.064], [2.119, 11.212, 10.118], [4.027, 8.154, 9.294], [14.313, 5.789, 3.826], [1.581, 8.357, 12.497], [11.052, 10.374, 0.033], [0.499, 12.106, 8.692], [12.692, 11.169, 11.161], [10.944, 8.031, 2.987], [11.236, 0.963, 6.257], [11.881, 1.481, 13.373], [8.634, 10.139, 11.26], [10.355, 10.859, 5.103], [3.081, 1.126, 13.786], [13.446, 13.146, 10.193]]}}, "structure_relaxed_by_dft": {"cubic_cell_side_angstrom": 14.33, "positions_angstrom": {"Ge": [[11.416, 6.764, 7.706], [3.398, 13.01, 9.698], [8.522, 3.212, 11.211], [9.879, 3.629, 8.212], [10.236, 8.9, 10.006], [6.22, 5.535, 4.774], [9.458, 9.221, 1.579], [6.407, 3.551, 13.337], [9.046, 12.52, 1.88], [9.694, 8.953, 12.916], [0.244, 7.565, 7.034], [6.67, 0.146, 0.441]], "S": [[3.861, 10.161, 2.13], [8.626, 3.964, 13.319], [7.786, 6.715, 3.659], [14.23, 3.609, 11.896], [5.203, 8.636, 2.323], [8.176, 0.115, 13.168], [6.246, 3.455, 3.929], [9.492, 7.795, 8.235], [8.379, 7.931, 0.074], [6.484, 3.707, 7.64], [6.743, 10.905, 5.883], [0.137, 12.325, 3.974], [2.16, 0.423, 10.404], [3.557, 8.491, 13.22], [10.984, 7.614, 11.708], [8.217, 3.467, 3.342], [4.979, 12.875, 4.179], [9.009, 4.899, 9.837], [4.158, 6.438, 4.59], [11.372, 2.365, 9.327], [13.8, 10.437, 3.799], [7.777, 14.25, 2.396], [5.796, 9.205, 8.799], [12.523, 8.134, 6.352], [11.911, 10.088, 9.195], [3.069, 2.2, 8.006], [5.415, 13.168, 10.785], [7.918, 10.628, 2.359], [13.816, 3.734, 3.165], [0.215, 7.375, 9.267], [1.358, 4.199, 13.202], [4.161, 6.883, 2.584], [6.727, 13.009, 9.217], [6.888, 5.572, 6.938]], "Se": [[13.658, 12.969, 0.546], [5.626, 2.249, 0.814], [0.984, 5.547, 6.016], [11.582, 3.509, 3.281], [1.515, 2.596, 0.384], [8.735, 11.673, 6.51], [12.017, 6.872, 1.246], [9.869, 1.326, 10.562], [10.918, 12.446, 3.394], [3.51, 2.777, 5.978], [6.39, 8.895, 6.633], [3.593, 11.156, 4.105], [13.353, 0.474, 6.722], [8.173, 2.354, 7.116], [12.893, 5.916, 9.412], [12.32, 3.632, 13.016], [4.81, 5.948, 9.859], [1.169, 9.014, 4.185], [3.998, 0.274, 3.223], [11.211, 1.269, 3.898], [1.707, 9.337, 6.453], [6.247, 2.529, 11.198], [3.887, 13.027, 7.382], [10.785, 4.891, 6.44], [5.179, 5.587, 13.547], [2.343, 1.217, 4.597], [1.099, 12.984, 2.043], [14.194, 2.719, 6.615], [5.841, 14.321, 7.686], [8.252, 5.224, 2.046], [4.905, 12.879, 0.243], [9.437, 12.637, 13.827], [6.041, 10.935, 13.742], [1.385, 14.038, 12.354], [4.647, 10.134, 12.096], [14.187, 7.762, 1.196], [6.208, 6.477, 11.649], [1.057, 3.149, 8.534], [0.103, 9.459, 13.891], [12.489, 0.654, 1.098], [1.997, 11.07, 9.895], [3.973, 8.077, 9.214], [14.314, 5.738, 3.834], [1.547, 8.351, 12.403], [11.002, 10.285, 0.091], [0.381, 12.074, 8.517], [12.637, 11.002, 11.094], [10.902, 7.974, 3.018], [11.136, 0.996, 6.243], [11.679, 1.4, 13.35], [8.566, 10.105, 11.181], [10.354, 10.84, 5.035], [2.847, 0.883, 13.809], [13.244, 13.03, 10.113]]}}, "run_times": ["melt and quench on a learned NEP in LAMMPS, and an anneal on PET-MAD-S 1.6, 6 runs (100 atoms): 804 to 1,977 s each on 4 vCPUs (AMD EPYC, Intel Xeon).", "r²SCAN+rVV10 relaxation in VASP, 6 runs (100 atoms): 494 to 1,966 s each on 16 vCPUs (AMD EPYC).", "r²SCAN response to a field in VASP, 4 runs (100 atoms): 2,122 to 2,776 s each on 16 vCPUs (AMD EPYC).", "r²SCAN+rVV10 force constants in VASP, 4 runs (100 atoms): 624 to 1,417 s each on 16 vCPUs (AMD EPYC).", "r²SCAN+rVV10 elastic constants in VASP, 6 runs (100 atoms): 657 to 1,841 s each on 16 vCPUs (AMD EPYC, Intel Xeon).", "HSE06 levels in VASP, 4 runs (100 atoms): 170 to 257 s each on 16 vCPUs (AMD EPYC).", "r²SCAN optical spectrum in VASP, 4 runs (100 atoms): 468 to 1,363 s each on 16 vCPUs (AMD EPYC, Intel Xeon)."]}